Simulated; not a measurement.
{"material": "Ca on Ga₂AsP(110)", "family": "semiconductors under one contact", "design": {"semiconductor": "Ga2AsP", "face": "(110)", "contact": "Ca"}, "name": "Ca on Ga₂AsP(110)", "semiconductor": "Ga2AsP", "semiconductor_face": "(110)", "contact": "Ca", "contact_structure": "fcc", "contact_space_group": "Fm-3m", "spin": "none, so any magnetic order is left out", "terminating_element": null, "segregated_element": null, "method": "Periodic cells of alternating semiconductor and contact, each with two interfaces and its own orientation of the contact, which takes the strain. The learned potential PET-MAD chose each cell's endings and arrangement. Our DFT code then relaxed all but the semiconductor's middle in r²SCAN (PAW, 480 eV). A barrier joins r²SCAN's Fermi level to the bulk's HSE06 band edges through the electrostatic potential in that middle, with spin–orbit coupling in the valence edge. It and the interface energy are means of the cell's two interfaces. The interface energy is against the bulk semiconductor and the strained contact, whose strain energy is the learned potential's, at the chemical potentials given, which are in the middle of any range that is left free, and against the pure element for any added atoms. That with no reservoir has each cell at the potentials that favour it least, of those that the two crystals allow with the difference between the two mixed elements held as given. A relaxation has settled once its forces are under 0.12 eV/Å and the next step promises under 0.03 eV, or once they are under 0.35 eV/Å and two steps have gained under 0.03 eV.", "check_against_measurements": {"summary": "The calculated electron barriers were compared with 84 published values, for cleanly laid metals and a few silicides on 16 semiconductors, and their difference between two semiconductors under one contact was 0.42 eV off (root mean square), or 0.38 eV without two partly finished cases. Diamond, SiC, GaN and ZnO were then set aside, as their barriers had been 0.6 to 1.2 eV off in separate checks of changing the contact, and on the other eleven it was 0.30 eV off, against 0.58 eV for predicting none, with barriers that were 0.16 eV too low on average, and nearly 0.4 eV on ZnS, ZnTe and CdTe. The difference between two contacts on one III–V crystal was worse than predicting none, and so was that between two nitrides or other such compounds on Si or Ge. On Ge, counting a later comparison, six of the seven contacts that were calculated under 0.35 eV measure 0.49 to 0.60. The ordered alloys, InAs, GaSb, AlSb, AlP, BP, BAs, BeTe, CdSe, the polar faces of CdS, compound contacts on any of these but Si and Ge, hole barriers, interface energies and the effect of changing the face are unchecked.", "properties": {"electron barrier": {"bar": "missed, with an error in a change of 0.42 eV, against a bar of 0.40 and 1.50 for predicting no change, once two partly finished cases are counted", "least_change_taken_as_resolved": "0.45 eV"}}, "failed": {"a barrier's change between two contacts on one III–V crystal": "an error in a change of 0.22 eV, against a bar of 0.40 and 0.17 for predicting no change", "a barrier's change between two nitrides or other such compounds on Si or Ge": "an error in a change of 0.36 eV, against a bar of 0.40 and 0.26 for predicting no change"}}, "notes": ["arsenic's chemical potential is against its layers as r²SCAN relaxed them, which lie much further apart than in grey arsenic", "every interface is clean and at 0 K; the search lets the outer 3 to 4 Å of each crystal mix, which for a reactive metal can take up most or all of the contact, as that may be only 11 Å thick", "the search is short and can miss the lowest arrangement, and the barriers have no image lowering or band bending", "the k-mesh is shifted to leave out the zone's centre, so states at a band's very edge aren't sampled; a negative barrier means that the Fermi level lies in the band, and its size is rough", "VASP supplied the band edges' small steps from the k-mesh to the true extrema, and the spin–orbit shift", "the two mixed elements' chemical potentials differ as the energies of formation of GaAs and GaP do, or as nearly as the contact allows", "Ga₂AsP is an ordered crystal, which stands for the alloy with equal parts"], "caution": "Some of these results are doubtful; see the notes after them.", "electron_barrier_eV": 0.92, "hole_barrier_eV": 0.89, "hse06_band_gap_eV": 1.81, "interface_energy_J_per_m2": -3.05, "interface_energy_with_no_reservoir_J_per_m2": -2.75, "values_are": "means over the cells", "cells_without_a_result": 0, "barrier_standard_error_eV": 0.23, "barrier_standard_error_is": "from the difference between a cell's two interfaces", "chemical_potentials_against_the_elements_eV": {"Ga": -0.44, "As": -0.44, "P": -0.59, "Ca": 0.0}, "cells": [{"contact_face": "(100)", "contact_strains_percent": [5.9, -0.1], "area_angstrom2": 65.6, "formula": "As21Ca24Ga39P23", "electron_barrier_eV": 0.75, "hole_barrier_eV": 1.06, "interface_energy_J_per_m2": -3.15, "rough_electron_barriers_at_the_semiconductors_upper_and_lower_faces_from_the_field_in_its_middle_eV": [0.54, 0.96], "depth_of_the_deepest_atom_whose_bonding_differs_from_the_bulks_angstrom": 3.7, "k_mesh": [6, 2, 1], "largest_force_eV_per_angstrom": 0.067, "relaxation_settled": true, "thickest_mixed_layer_angstrom": 6.8, "contact_atoms": 24, "contact_atoms_over_3.6_angstrom_from_the_semiconductors": 0, "structure_from_the_learned_potential": {"lattice_angstrom": [[0.0, 5.561, 0.0], [-11.791, 0.0, 0.0], [-2.366, -2.06, 39.058]], "species": ["P", "Ga", "As", "P", "Ca", "P", "Ca", "Ca", "Ca", "Ca", "P", "As", "Ca", "Ca", "Ca", "As", "Ga", "Ga", "Ga", "P", "P", "Ga", "P", "Ga", "Ga", "Ga", "Ga", "Ga", "As", "As", "As", "Ga", "P", "Ga", "P", "Ga", "P", "As", "Ga", "As", "Ga", "As", "Ga", "Ga", "P", "Ga", "P", "Ga", "P", "As", "Ga", "As", "Ga", "As", "Ga", "Ga", "P", "Ga", "P", "Ga", "P", "As", "Ga", "As", "Ga", "As", "Ga", "Ga", "P", "Ga", "P", "Ga", "P", "As", "As", "As", "Ga", "Ga", "Ga", "Ga", "Ga", "P", "Ga", "P", "Ca", "Ca", "Ca", "As", "Ca", "P", "P", "Ca", "Ca", "Ga", "Ca", "Ca", "Ga", "As", "Ca", "Ca", "Ca", "Ca", "As", "Ca", "Ca", "Ca", "Ca"], "cartesian_positions_angstrom": [[-6.68, 3.196, -18.789], [-3.182, 0.486, -17.778], [-10.3, 1.836, -16.54], [-1.706, 4.717, -16.292], [-7.276, 2.27, -16.137], [-4.426, 1.705, -16.004], [-10.6, 4.625, -15.944], [-1.533, 1.952, -15.601], [-4.406, 4.527, -15.311], [-9.96, 2.042, -13.385], [-7.118, 2.496, -13.393], [-10.338, 4.822, -13.184], [-1.47, 4.879, -12.982], [-7.475, 5.264, -12.995], [-4.374, 1.807, -12.861], [-4.394, 4.573, -12.176], [-1.291, 2.132, -12.118], [-6.561, 3.337, -11.168], [-11.258, 3.557, -11.174], [-9.848, 1.518, -10.006], [-1.863, 1.284, -9.952], [-3.909, 5.636, -9.956], [-5.914, 1.497, -9.798], [-7.754, 5.486, -9.901], [-11.639, 5.516, -9.757], [-1.934, 2.724, -7.958], [-9.802, 2.689, -7.902], [-5.915, 2.769, -7.792], [-3.931, 4.177, -7.97], [-7.885, 4.21, -7.831], [-11.755, 4.148, -7.772], [-7.875, 0.07, -5.868], [-9.828, 1.393, -5.9], [-3.908, 0.026, -5.937], [-5.883, 1.378, -5.884], [-0.011, 0.061, -5.862], [-1.974, 1.407, -5.941], [-7.861, 4.171, -3.931], [-9.826, 2.732, -3.931], [-3.93, 4.171, -3.931], [-5.896, 2.732, -3.931], [0.0, 4.171, -3.931], [-1.965, 2.732, -3.931], [-7.861, 0.049, -1.965], [-9.826, 1.39, -1.965], [-3.93, 0.049, -1.965], [-5.896, 1.39, -1.965], [0.0, 0.049, -1.965], [-1.965, 1.39, -1.965], [-7.861, 4.171, 0.0], [-9.826, 2.732, 0.0], [-3.93, 4.171, 0.0], [-5.896, 2.732, 0.0], [0.0, 4.171, 0.0], [-1.965, 2.732, 0.0], [-7.861, 0.049, 1.965], [-9.826, 1.39, 1.965], [-3.93, 0.049, 1.965], [-5.896, 1.39, 1.965], [0.0, 0.049, 1.965], [-1.965, 1.39, 1.965], [-7.861, 4.171, 3.931], [-9.826, 2.732, 3.931], [-3.93, 4.171, 3.931], [-5.896, 2.732, 3.931], [0.0, 4.171, 3.931], [-1.965, 2.732, 3.931], [-7.837, 0.047, 5.864], [-9.822, 1.395, 5.874], [-3.947, -0.029, 5.963], [-5.869, 1.344, 5.82], [-0.003, 0.065, 5.925], [-2.0, 1.39, 5.945], [-7.776, 4.114, 7.804], [-4.098, 4.191, 8.073], [-0.023, 4.227, 7.95], [-9.825, 2.808, 7.773], [-2.0, 2.701, 7.921], [-5.916, 2.452, 7.872], [-7.42, 0.386, 9.379], [-4.976, 0.784, 9.924], [-9.512, 1.488, 9.675], [-11.472, 0.23, 9.891], [-1.608, 1.663, 10.027], [-2.377, 4.441, 10.478], [-6.216, 3.448, 10.85], [-11.106, 2.689, 11.767], [-4.127, 4.123, 12.94], [-3.167, 1.412, 12.521], [0.135, 5.382, 12.365], [-8.248, 3.182, 12.851], [-8.641, 0.426, 12.164], [-1.689, 4.379, 14.446], [-0.392, 1.719, 14.776], [-6.275, 3.191, 14.804], [-10.032, 4.14, 14.732], [0.053, 0.329, 16.736], [-5.438, 1.27, 17.294], [-5.57, 4.062, 18.078], [-2.663, 1.402, 17.201], [0.63, 3.175, 17.726], [-8.412, 0.978, 17.451], [-8.334, 3.775, 17.105], [-5.954, 1.172, 20.5], [-2.65, 3.888, 20.478], [0.049, 0.599, 19.895], [-8.435, 3.853, 20.179]]}, "structure_relaxed_in_r2scan": {"lattice_angstrom": [[0.0, 5.561, 0.0], [-11.791, 0.0, 0.0], [-2.323, -2.062, 39.041]], "species": ["P", "Ga", "As", "P", "Ca", "P", "Ca", "Ca", "Ca", "Ca", "P", "As", "Ca", "Ca", "Ca", "As", "Ga", "Ga", "Ga", "P", "P", "Ga", "P", "Ga", "Ga", "Ga", "Ga", "Ga", "As", "As", "As", "Ga", "P", "Ga", "P", "Ga", "P", "As", "Ga", "As", "Ga", "As", "Ga", "Ga", "P", "Ga", "P", "Ga", "P", "As", "Ga", "As", "Ga", "As", "Ga", "Ga", "P", "Ga", "P", "Ga", "P", "As", "Ga", "As", "Ga", "As", "Ga", "Ga", "P", "Ga", "P", "Ga", "P", "As", "As", "As", "Ga", "Ga", "Ga", "Ga", "Ga", "P", "Ga", "P", "Ca", "Ca", "Ca", "As", "Ca", "P", "P", "Ca", "Ca", "Ga", "Ca", "Ca", "Ga", "As", "Ca", "Ca", "Ca", "Ca", "As", "Ca", "Ca", "Ca", "Ca"], "cartesian_positions_angstrom": [[-6.642, 3.133, -18.749], [-3.191, 0.504, -17.735], [-10.287, 1.836, -16.486], [-1.713, 4.72, -16.275], [-7.275, 2.294, -16.102], [-4.45, 1.683, -15.954], [-10.593, 4.625, -15.986], [-1.511, 1.948, -15.591], [-4.394, 4.51, -15.278], [-9.999, 2.015, -13.387], [-7.125, 2.468, -13.358], [-10.297, 4.798, -13.197], [-1.45, 4.875, -12.996], [-7.453, 5.246, -13.057], [-4.374, 1.829, -12.847], [-4.42, 4.608, -12.178], [-1.302, 2.138, -12.106], [-6.6, 3.345, -11.155], [-11.235, 3.535, -11.172], [-9.841, 1.529, -10.008], [-1.882, 1.293, -9.939], [-3.931, 5.655, -9.959], [-5.928, 1.509, -9.783], [-7.776, 5.506, -9.91], [-11.653, 5.528, -9.798], [-1.936, 2.722, -7.957], [-9.81, 2.684, -7.903], [-5.916, 2.766, -7.782], [-3.93, 4.183, -7.966], [-7.888, 4.207, -7.831], [-11.764, 4.158, -7.779], [-7.874, 0.067, -5.877], [-9.829, 1.394, -5.893], [-3.908, 0.035, -5.94], [-5.884, 1.378, -5.871], [-0.01, 0.063, -5.868], [-1.974, 1.41, -5.93], [-7.861, 4.171, -3.931], [-9.826, 2.732, -3.931], [-3.93, 4.171, -3.931], [-5.896, 2.732, -3.931], [0.0, 4.171, -3.931], [-1.965, 2.732, -3.931], [-7.861, 0.049, -1.965], [-9.826, 1.39, -1.965], [-3.93, 0.049, -1.965], [-5.896, 1.39, -1.965], [0.0, 0.049, -1.965], [-1.965, 1.39, -1.965], [-7.861, 4.171, 0.0], [-9.826, 2.732, 0.0], [-3.93, 4.171, 0.0], [-5.896, 2.732, 0.0], [0.0, 4.171, 0.0], [-1.965, 2.732, 0.0], [-7.861, 0.049, 1.965], [-9.826, 1.39, 1.965], [-3.93, 0.049, 1.965], [-5.896, 1.39, 1.965], [0.0, 0.049, 1.965], [-1.965, 1.39, 1.965], [-7.861, 4.171, 3.931], [-9.826, 2.732, 3.931], [-3.93, 4.171, 3.931], [-5.896, 2.732, 3.931], [0.0, 4.171, 3.931], [-1.965, 2.732, 3.931], [-7.843, 0.048, 5.869], [-9.825, 1.394, 5.873], [-3.944, -0.019, 5.96], [-5.874, 1.35, 5.826], [-0.006, 0.061, 5.926], [-1.997, 1.392, 5.927], [-7.788, 4.123, 7.814], [-4.087, 4.209, 8.064], [-0.028, 4.218, 7.938], [-9.831, 2.802, 7.779], [-1.994, 2.689, 7.918], [-5.918, 2.491, 7.861], [-7.4, 0.423, 9.372], [-4.926, 0.767, 9.888], [-9.516, 1.474, 9.669], [-11.461, 0.216, 9.879], [-1.605, 1.629, 10.0], [-2.335, 4.416, 10.482], [-6.211, 3.416, 10.87], [-11.102, 2.675, 11.799], [-4.119, 4.124, 12.886], [-3.079, 1.419, 12.54], [0.112, 5.368, 12.31], [-8.238, 3.189, 12.824], [-8.669, 0.415, 12.18], [-1.699, 4.375, 14.469], [-0.387, 1.724, 14.762], [-6.269, 3.174, 14.814], [-10.038, 4.102, 14.742], [0.014, 0.342, 16.766], [-5.441, 1.272, 17.31], [-5.551, 4.059, 18.087], [-2.663, 1.445, 17.22], [0.554, 3.204, 17.729], [-8.414, 0.979, 17.448], [-8.342, 3.773, 17.094], [-5.973, 1.171, 20.497], [-2.611, 3.935, 20.434], [0.094, 0.601, 19.925], [-8.481, 3.799, 20.175]]}}, {"contact_face": "(110)", "contact_strains_percent": [-0.1, -0.2], "area_angstrom2": 43.7, "formula": "As14Ca14Ga23P13", "electron_barrier_eV": 1.09, "hole_barrier_eV": 0.71, "interface_energy_J_per_m2": -2.94, "rough_electron_barriers_at_the_semiconductors_upper_and_lower_faces_from_the_field_in_its_middle_eV": [1.5, 0.69], "depth_of_the_deepest_atom_whose_bonding_differs_from_the_bulks_angstrom": 4.0, "k_mesh": [4, 4, 1], "largest_force_eV_per_angstrom": 0.065, "relaxation_settled": true, "thickest_mixed_layer_angstrom": 5.4, "contact_atoms": 14, "contact_atoms_over_3.6_angstrom_from_the_semiconductors": 0, "structure_from_the_learned_potential": {"lattice_angstrom": [[3.93, 5.561, 0.0], [-3.93, 5.561, 0.0], [3.672, 2.104, 34.121]], "species": ["P", "As", "Ca", "Ca", "As", "Ga", "Ca", "P", "P", "Ga", "Ga", "Ga", "Ga", "As", "As", "Ga", "P", "Ga", "P", "As", "Ga", "As", "Ga", "Ga", "P", "Ga", "P", "As", "Ga", "As", "Ga", "Ga", "P", "Ga", "P", "As", "Ga", "As", "Ga", "Ga", "P", "Ga", "P", "As", "As", "Ga", "Ga", "Ca", "Ca", "Ga", "Ga", "P", "P", "Ca", "Ca", "Ca", "As", "As", "Ca", "Ca", "Ca", "Ca", "Ca", "Ca"], "cartesian_positions_angstrom": [[1.7, 7.834, -14.797], [-2.206, 6.426, -14.8], [-0.224, 1.5, -12.63], [-0.258, 7.146, -12.477], [-0.676, 9.928, -11.761], [0.841, 4.221, -11.928], [-1.896, 4.175, -11.116], [-1.992, 6.877, -10.005], [1.987, 7.19, -9.858], [0.239, 5.616, -9.844], [-0.141, 11.253, -9.677], [-1.978, 8.182, -7.959], [1.991, 8.384, -7.823], [-0.056, 9.704, -7.829], [0.072, 4.196, -7.86], [-0.018, 0.049, -5.877], [-1.968, 6.925, -5.928], [0.021, 5.619, -5.881], [1.971, 6.982, -5.904], [0.0, 9.732, -3.931], [-1.965, 8.293, -3.931], [0.0, 4.171, -3.931], [1.965, 8.293, -3.931], [0.0, 0.049, -1.965], [-1.965, 6.951, -1.965], [0.0, 5.61, -1.965], [1.965, 6.951, -1.965], [0.0, 9.732, 0.0], [-1.965, 8.293, 0.0], [0.0, 4.171, 0.0], [1.965, 8.293, 0.0], [0.0, 0.049, 1.965], [-1.965, 6.951, 1.965], [0.0, 5.61, 1.965], [1.965, 6.951, 1.965], [0.0, 9.732, 3.931], [-1.965, 8.293, 3.931], [0.0, 4.171, 3.931], [1.965, 8.293, 3.931], [-0.024, -0.001, 5.927], [-1.988, 6.925, 5.908], [0.013, 5.624, 5.881], [1.978, 6.957, 5.9], [0.016, 4.258, 7.85], [0.006, 9.721, 7.925], [2.006, 8.276, 7.888], [-2.059, 8.233, 7.898], [2.034, 4.862, 9.924], [-1.823, 5.623, 9.652], [-1.822, 2.314, 10.36], [0.646, 2.394, 11.062], [0.352, 6.657, 11.323], [-3.162, 5.815, 12.288], [-0.556, 8.787, 12.967], [-0.652, 4.452, 12.946], [2.22, 6.564, 13.316], [1.496, 4.199, 14.994], [-2.396, 3.193, 15.061], [1.404, 6.455, 16.8], [1.191, 0.774, 15.259], [-0.475, 3.666, 17.183], [3.343, 3.59, 17.177], [3.539, 6.375, 19.4], [3.274, 0.819, 19.532]]}, "structure_relaxed_in_r2scan": {"lattice_angstrom": [[3.93, 5.561, 0.0], [-3.93, 5.561, 0.0], [3.629, 2.071, 34.086]], "species": ["P", "As", "Ca", "Ca", "As", "Ga", "Ca", "P", "P", "Ga", "Ga", "Ga", "Ga", "As", "As", "Ga", "P", "Ga", "P", "As", "Ga", "As", "Ga", "Ga", "P", "Ga", "P", "As", "Ga", "As", "Ga", "Ga", "P", "Ga", "P", "As", "Ga", "As", "Ga", "Ga", "P", "Ga", "P", "As", "As", "Ga", "Ga", "Ca", "Ca", "Ga", "Ga", "P", "P", "Ca", "Ca", "Ca", "As", "As", "Ca", "Ca", "Ca", "Ca", "Ca", "Ca"], "cartesian_positions_angstrom": [[1.74, 7.884, -14.764], [-2.174, 6.469, -14.784], [-0.198, 1.524, -12.597], [-0.247, 7.15, -12.489], [-0.689, 9.921, -11.747], [0.825, 4.268, -11.886], [-1.918, 4.153, -11.057], [-1.99, 6.879, -10.006], [1.97, 7.168, -9.847], [0.206, 5.618, -9.808], [-0.148, 11.265, -9.674], [-1.983, 8.175, -7.966], [1.981, 8.354, -7.811], [-0.058, 9.7, -7.837], [0.056, 4.175, -7.848], [-0.013, 0.043, -5.883], [-1.967, 6.933, -5.923], [0.01, 5.608, -5.883], [1.965, 6.969, -5.891], [0.0, 9.732, -3.931], [-1.965, 8.293, -3.931], [0.0, 4.171, -3.931], [1.965, 8.293, -3.931], [0.0, 0.049, -1.965], [-1.965, 6.951, -1.965], [0.0, 5.61, -1.965], [1.965, 6.951, -1.965], [0.0, 9.732, 0.0], [-1.965, 8.293, 0.0], [0.0, 4.171, 0.0], [1.965, 8.293, 0.0], [0.0, 0.049, 1.965], [-1.965, 6.951, 1.965], [0.0, 5.61, 1.965], [1.965, 6.951, 1.965], [0.0, 9.732, 3.931], [-1.965, 8.293, 3.931], [0.0, 4.171, 3.931], [1.965, 8.293, 3.931], [-0.007, -0.007, 5.939], [-1.989, 6.938, 5.887], [-0.002, 5.63, 5.87], [1.981, 6.934, 5.882], [-0.006, 4.261, 7.836], [0.025, 9.708, 7.957], [2.019, 8.224, 7.88], [-2.079, 8.222, 7.911], [1.997, 4.911, 9.859], [-1.818, 5.612, 9.63], [-1.776, 2.313, 10.386], [0.779, 2.461, 11.096], [0.345, 6.69, 11.318], [-3.181, 5.881, 12.284], [-0.547, 8.851, 12.947], [-0.65, 4.468, 12.908], [2.179, 6.57, 13.344], [1.484, 4.217, 15.007], [-2.406, 3.229, 15.068], [1.374, 6.474, 16.795], [1.251, 0.815, 15.235], [-0.474, 3.676, 17.172], [3.349, 3.649, 17.168], [3.538, 6.419, 19.402], [3.295, 0.831, 19.525]]}}], "notes_on_the_results": {"notes": ["in cells 1 and 2 the two interfaces together are rich in the semiconductor's anions, as the search could choose among a face's endings and add atoms; a real contact with fewer to draw on could have another barrier", "in cells 1 and 2 none of the contact's atoms is clear of the semiconductor's, so the Fermi level is the reacted layer's, which needn't be a metal", "in all of its cells the two crystals have mixed, so the interface isn't abrupt: the barrier there is that of the mixed layer found, and not of the contact's own crystal and face, and the interface energy includes the heat of that reaction, as far as this thin cell and short search let it go", "the search could add or remove atoms at the chemical potentials given, as if from a reservoir, and the interface energy includes what that gained; had the two crystals been their only source, with pure elements left over or the alloy's proportions shifted, the same cells would give −2.75 J/m², or less if those elements reacted in turn"]}, "run_times": ["structure search with the learned potential PET-MAD, 3 runs (64 to 107 atoms): 309 to 557 s each on 16 vCPUs (AMD EPYC).", "r²SCAN relaxation in our DFT code, 2 runs (64 to 107 atoms): 73 to 100 s each on 16 vCPUs (AMD EPYC).", "r²SCAN single point in our DFT code (107 atoms): 507 s on 16 vCPUs (AMD EPYC).", "r²SCAN single point in our DFT code (64 atoms): 63 s on 16 vCPUs (AMD EPYC)."]}